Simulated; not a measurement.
{"formula": "CoAs2O6", "space_group": "P-31m", "property": "relaxed structure and formation energy", "method": {"name": "r²SCAN+U (U = 2.3 eV on Co)", "program": "dft", "known_error": "On oxides and halides with a U in our tests, it missed measured formation enthalpies by 0.03 eV per atom and volumes by 1% on average. Its competing phases and elements may have used any of our builds. Put on one zero, their energies agreed within 0.13 meV per atom in nine of ten, but about one magnetic run in fifty ended in another state."}, "notes": ["A learned potential took the relaxation's first steps, and DFT finished it. No distortion of lower symmetry was looked for, except any that an order of spins or orbitals brings, so the crystal may be unstable against one.", "The hull is built from a list of measured and predicted phases of these elements, in the same method. Most of those were relaxed by a learned potential and then loosely by DFT, which in a few left the potential's cell as it was.", "The energies of the metals with a U, and of O₂, F₂ and Cl₂, each have a shift that is fitted to measured formation enthalpies.", "The formation energy is relative to Co's fitted energy, black As (not its usual form) and O₂'s fitted energy.", "Its gap is called direct or indirect in the zone of the magnetic cell, which is twice as large as the crystal's primitive cell and folds its bands.", "In our tests on oxides, the gap in r²SCAN with a U missed measured ones by 0.5 eV on average, and was about as often too wide as too narrow.", "r²SCAN+U can choose the wrong magnetic order, or give one to a crystal that really has none."], "caution": "Some of these results are doubtful; see the notes after them.", "structure": {"cell": {"a": 4.789, "c": 4.503}, "sites": [["Co", "1a", 0, 0, 0], ["As", "2d", "1/3", "2/3", 0.5], ["O", "6k", 0.3638, 0, 0.276]], "relaxed_in": "r²SCAN+U (U = 2.3 eV on Co)", "before_relaxation": {"source": "a calculated one from the Materials Project", "space_group": "P-31m", "cell": {"a": 4.79, "c": 4.466}, "sites": [["Co", "1a", 0, 0, 0], ["As", "2d", "1/3", "2/3", 0.5], ["O", "6k", 0.3625, 0, 0.2741]]}}, "values": {"formation_energy_eV_per_atom": -1.441, "energy_above_hull_meV_per_atom": 0, "band_gap_eV": 3.16, "gap_is_direct": false, "least_direct_gap_eV": 3.24, "density_g_per_cm3": 5.66, "volume_Å3_per_atom": 9.94, "magnetic_order": "antiferromagnetic", "kind_of_order_is_decided_in_this_method": true, "net_moment_μB_per_formula_unit": 0.0, "dimensions_of_bonding": 3, "is_polar": false, "nearest_neighbours_Å": {"As–O": 1.83, "Co–O": 2.14}, "neighbours": {"Co": "6 O at 2.14 Å [CoO₆ octahedron]", "As": "6 O at 1.83 Å [AsO₆ octahedron, angles 82 to 93°]", "O": "2 As at 1.83 Å (98° apart) and 1 Co at 2.14 Å"}, "lowest_mixture_of_other_formulas": [{"formula": "Co2As2O7", "space_group": "P-1", "share_of_atoms": 0.611, "formation_energy_eV_per_atom": -1.425, "structure_is_from": "the Materials Project"}, {"formula": "As2O5", "space_group": "P2_12_12_1", "share_of_atoms": 0.389, "formation_energy_eV_per_atom": -1.315, "structure_is_from": "the Materials Project"}], "energy_above_that_mixture_meV_per_atom": -58}, "measured": ["The measured magnetic order is antiferromagnetic, with k = (0, 0, 1/2), by neutron diffraction, on a powder, at low temperature (Nakua and Greedan, Journal of Solid State Chemistry, 1995).", "The measured Néel temperature is 20 K (quoted by Reehuis et al., arXiv:1204.0102, 2012).", "A real order can be non-collinear, or repeat over a longer distance than any of the few arrangements that are calculated."], "notes_on_the_results": {"notes": ["Through its 6 O, Co shares corners with 12 As. Through its 6 O, As shares edges with 3 As, and corners with 6 Co.", "Learned potentials relaxed some other structures of this formula and put them higher, and DFT didn't calculate them. The nearest is in space group P4_2/mnm, and is estimated to lie about 95 meV per atom higher.", "The relaxed crystal is itself among the listed phases, one from the Materials Project, and the Materials Project or the COD lists a sample in its space group.", "Occupations of the d shells' natural orbitals, out of 1 for each spin, with U = 2.3 eV on Co: Co, majority 1.00 × 3, 0.99 × 2 and minority 0.99 × 2, 0.09 × 2, 0.04.", "The electrons with a U may settle in several states, and this is the lowest that a search found in this cell."]}, "run_times": {"relaxation_and_ground_state": ["r²SCAN+U single point, 14 runs: from 5 s (9 atoms, 5×5×5 k-mesh, spin-polarised) to 30 s (9 atoms, 8×8×8 k-mesh, spin-polarised) on 4 vCPUs, summing to 2.3 min.", "r²SCAN+U single point, 4 runs (spin-polarised, light settings): from 8 s (18 atoms, 96 k-points) to 12 s (36 atoms, 48 k-points) on 16 vCPUs (AMD EPYC), summing to 38 s.", "r²SCAN+U search for the lowest filling of the orbitals, 2 runs (spin-polarised, light settings): 4 s (18 atoms, 18 k-points) and 13 s (9 atoms, 36 k-points) on 4 vCPUs.", "r²SCAN+U relaxation (9 atoms, 5×5×5 k-mesh, spin-polarised, 6 steps): 10 s on 4 vCPUs (Intel Xeon 6975P-C).", "r²SCAN+U single point with band energies, 2 runs (18 atoms, 256 k-points, spin-polarised): 25 s (bands at 21 k-points) and 30 s (bands at 68 k-points) on 4 vCPUs.", "Together these used 25 vCPU-minutes."]}}